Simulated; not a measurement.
{"formula": "CaPtO3", "space_group": "Cmcm", "property": "relaxed structure and ground state", "method": {"name": "r²SCAN", "program": "VASP 6.6.1", "in_general": "The crystal is relaxed with density functional theory in VASP, a plane-wave PAW code, using r²SCAN, a meta-GGA functional, with spin. DFT starts from a learned potential's guess (PET-MAD or PET-OMat) where that lies near the starting structure, and from the starting structure too where the guess goes far. A few collinear magnetic orders are tried wherever a moment survives, and the relaxation keeps the starting symmetry unless such an order lowers it. All this is at 0 K, for perfectly ordered crystals, without zero-point energy, spin–orbit coupling, a Hubbard U or long-range dispersion forces. VASP gives the energies, forces and stresses, and our own optimiser moves the atoms and the cell, with the stress corrected for the finite cutoff."}, "values": {"volume_Å3_per_atom": 11.42, "density_g_per_cm3": 8.24, "formation_energy_eV_per_atom": -1.799, "cohesive_energy_eV_per_atom": 5.03, "band_gap_eV": 1.66, "least_direct_gap_eV": 1.76, "magnetic_order": "none"}, "structure": {"cell": {"a": 3.141, "b": 9.886, "c": 7.353}, "sites": [["Ca", "4c", 0, 0.2498, 0.25], ["Pt", "4a", 0, 0, 0], ["O", "4c", 0, 0.9168, 0.25], ["O", "8f", 0, 0.3718, 0.5473]], "relaxed_in": "r²SCAN", "starting_structure": "a measured one from the Crystallography Open Database", "before_relaxation": {"space_group": "Cmcm", "cell": {"a": 3.126, "b": 9.92, "c": 7.351}, "sites": [["Ca", "4c", 0, 0.25, 0.25], ["Pt", "4a", 0, 0, 0], ["O", "4c", 0, 0.9253, 0.25], ["O", "8f", 0, 0.377, 0.5451]]}}, "measured": ["Measured at an unlisted temperature: a = 3.126 Å, b = 9.920 Å and c = 7.351 Å (Ohgushi et al., Physics and Chemistry of Minerals, 2008; COD 9010961). That crystal was made under high pressure. The relaxed volume is 0.2% larger. In the measured cell, the relaxed fractional coordinates put every atom within 0.09 Å of its measured place."], "notes_on_the_results": {"notes": ["Relaxed CaPtO₃: space group Cmcm, 10 atoms in the primitive cell, 11.42 Å³ per atom, 8.24 g/cm³", "Neighbours: Ca has 8 O (2 at 2.28, 4 at 2.48 and 2 at 2.50 Å) [1 more O at 3.29 Å]. Pt has 6 O (2 at 2.01 and 4 at 2.05 Å) [PtO₆ octahedron, angles 80 to 100°]. O1 has 2 Pt at 2.01 Å (132° apart) and 2 Ca at 2.28 Å. O2 has 2 Pt at 2.05 Å (100° apart) and 3 Ca (2 at 2.48 and 1 at 2.50 Å). The shortest Ca–Pt distance is 3.08 Å, Ca–Ca 3.14 Å and Pt–Pt 3.14 Å.", "Formation energy: −1.799 eV per atom, from fcc Ca (space group Fm-3m), fcc Pt (space group Fm-3m) and O₂ molecules.", "Magnetism: no moments survive from a start with parallel spins.", "Band gap (r²SCAN): 1.66 eV, indirect, from a point near k = (0.45, 1, 0) to a point near k = (0.34, 1, 0.3). The least direct gap is 1.76 eV, at a point near k = (0.37, 1, 0). Here k is in the reciprocal axes of the conventional cell."]}, "run_times": {"this_calculation": ["VASP, r²SCAN single point, 2 runs (10 atoms): 2.8 min (40 k-points, spin-polarised, light settings) and 5.7 min (160 k-points) on 4 vCPUs.", "The learned potential PET-OMat, finite-difference Hessian to precondition DFT's relaxation (10 atoms): 7 s on 4 vCPUs (Intel Xeon).", "VASP, r²SCAN relaxation (10 atoms, 40 k-points, 2 steps): 3.6 min on 4 vCPUs (AMD EPYC).", "VASP, r²SCAN single point with band energies (10 atoms, 96 k-points, bands at 132 k-points): 11 min on 4 vCPUs (Intel Xeon).", "Together these used 91 vCPU-minutes."]}}